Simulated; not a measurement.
{"material": "Pt3Ga", "space_group": "P4/mbm (127)", "method": "Plane-wave PAW DFT in our DFT code, on a perfect, fully ordered crystal, which may really be disordered, or stable only at another pressure or temperature. The main method, r²SCAN, relaxed it at 0 K within its space group, and searched its primitive cell for a lower electronic or magnetic state. Its Fermi surface is in r²SCAN, PBEsol, LAK (the meta-GGA of Lebeda, Aschebrock and Kümmel), HSE06 and r²SCAN with spin–orbit coupling, all from that structure and any moments, with no further search. Spin–orbit coupling is left out unless it's named. The interpolated bands were cut into sheets at a row of energies, for a thermal mean at 295 K, and Chambers's formula was summed over the electrons' semiclassical orbits on them, without magnetic breakdown. Except in any section on phonons, the scattering isn't calculated. Every state is assumed to have either the same mean free path λ or the same relaxation time, whose size then cancels from the weak-field Hall coefficient. In r²SCAN, PBEsol, LAK and HSE06 the sheets are the program's coarser ones, since the run with the usual ones failed. The Hall tensors for assumed scattering in r²SCAN, PBEsol, LAK and HSE06, at 295 K, and any bands' parts of them, come instead from further runs, in which our own code summed the weak-field limit of Chambers's formula over the sheets' triangles, with no orbits. Those sheets were cut at the usual accuracy, though in PBEsol and HSE06 without the program's optional refinement.", "definitions": "The Hall tensor R is that of E = (R B) × J, and is negative for electrons. Its mean is a third of its trace. The Hall density is 1/|eR|, from that mean, and counts the carriers only for a single round pocket. ρλ is the resistivity times an equal path, and its mean is that of the mean conductivity. The Hall mobility is the size of the mean R over the mean resistivity, so in an anisotropic metal it mixes directions. It's left out where the anisotropy is extreme, or puts it above the mobility for every choice of axes. The ballistic conductance is per area of the named plane. x lies along a, y in the plane of a and b, and z at right angles to both.", "tests": "Our tests, as shares of a Hall tensor's largest component (or of 0.5e-10 m³/C, if that is more), for assumed scattering: in the main method, finer meshes and sheets moved about 4,000 metals' tensors at 0 K by a median 0.3%, about one in 100 by over 10%, and the worst by 56%. Our own sum over the triangles stands in for the orbits where the usual sheets failed, where ρλ differs over tenfold between directions, or where the tensors at 0 and 295 K lie very far apart. In PBEsol, VASP with BoltzTraP2 repeated 131 cells of up to 8 atoms within a median 2.5% for equal paths and 5% for equal times, though a tenth were over about 20% off, and the worst 73%. The finer settings moved the mean transverse magnetoresistance at 100 T nm by a median 0.3% of itself and up to 20%, where it's over 0.001%. HSE06's k-mesh is twice as coarse as the others', and neither it nor the phonons' meshes were tested.", "lab_check": "Our Hall coefficients missed their lab check, which was fixed beforehand for equal paths. In 15 nonmagnetic compounds at room temperature, two of them silicides and none an aluminide, the main method's differed from the measured ones by a median 59%, with one sign wrong, and 5 of 14 elements' signs were wrong too. For equal times the compounds' differed by 57%, with no sign wrong. With the phonons' own scattering they differed by 39%, with no sign wrong, in the 14 that gave a value. Most of the measurements are of films or were read off figures, and three doubtful ones were left out. Other studies of three of our worst misses, which we looked for only afterwards, differ from those used by up to tenfold and lie nearer to ours, so these figures may overstate our errors up to twofold.", "series": ["The Ga–Pt system: Hall coefficients"], "doubts": ["Some of these results are doubtful; see the notes after them."], "with_the_phonons'_scattering": "Its phonons weren't calculated, so its stability is unchecked too.", "Hall_coefficient_at_295_K_for_assumed_scattering_1e-10_m3_C": {"r²SCAN": {"equal_mean_free_paths": {"field along a": -2.36, "field along c": 0.259, "mean": -1.49}, "equal_relaxation_times": {"field along a": 0.824, "field along c": 2.77, "mean": 1.47}}, "PBEsol": {"equal_mean_free_paths": {"field along a": -2.8, "field along c": 0.257, "mean": -1.78}, "equal_relaxation_times": {"field along a": 0.316, "field along c": 2.49, "mean": 1.04}}, "LAK": {"equal_mean_free_paths": {"field along a": -1.89, "field along c": 0.36, "mean": -1.14}, "equal_relaxation_times": {"field along a": 1.19, "field along c": 2.91, "mean": 1.76}}, "HSE06": {"equal_mean_free_paths": {"field along a": -1.82, "field along c": -0.071, "mean": -1.24}, "equal_relaxation_times": {"field along a": 1.06, "field along c": 2.29, "mean": 1.47}}, "r²SCAN with spin–orbit coupling": {"equal_mean_free_paths": {"field along a": -1.25, "field along c": 1.91, "mean": -0.195}, "equal_relaxation_times": {"field along a": 2.58, "field along c": 5.45, "mean": 3.53}}}, "its_mean_for_equal_paths": {"sign": "All 5 methods with a value have it negative, though they share that assumption.", "range_across_methods_1e-10_m3_C": 1.58, "as_percent_of_their_mean_size": 140.0, "equal_times_give_the_opposite_sign_in": ["r²SCAN", "PBEsol", "LAK", "HSE06", "r²SCAN with spin–orbit coupling"]}, "by_band_in_r²SCAN_for_equal_paths": {"about": "The bands near the Fermi level, upwards in energy, but for those with next to no part. Two that a screw axis sticks together on a face of the zone count as one.", "bands": [{"percent_of_the_conductivity": 48.9, "part_of_the_mean_Hall_coefficient_1e-10_m3_C": 2.51}, {"percent_of_the_conductivity": 51.1, "part_of_the_mean_Hall_coefficient_1e-10_m3_C": -4.0}]}, "magnetoresistance": {"about": "The rise of the resistivity in a field, in % and to no finer than 0.001, for equal paths. It depends only on the field times the path. A mean is over fields and currents along x, y and z. These values have no lab check.", "transverse_mean": {"r²SCAN": {"100 T nm": 2.1, "1000 T nm": 52.0}, "PBEsol": {"100 T nm": 2.0, "1000 T nm": 51.0}, "LAK": {"100 T nm": 2.3, "1000 T nm": 54.0}, "HSE06": {"100 T nm": 2.2, "1000 T nm": 52.0}, "r²SCAN with spin–orbit coupling": {"100 T nm": 1.9, "1000 T nm": 52.0}}, "longitudinal_mean": {"r²SCAN": {"100 T nm": 1.1, "1000 T nm": 21.0}, "PBEsol": {"100 T nm": 0.99, "1000 T nm": 20.0}, "LAK": {"100 T nm": 1.2, "1000 T nm": 22.0}, "HSE06": {"100 T nm": 1.2, "1000 T nm": 23.0}, "r²SCAN with spin–orbit coupling": {"100 T nm": 0.79, "1000 T nm": 18.0}}, "in_r²SCAN_at_100_T_nm": {"field along x": {"current along x": 1.1, "current along y": 2.0, "current along z": 2.1}, "field along y": {"current along x": 2.0, "current along y": 1.1, "current along z": 2.1}, "field along z": {"current along x": 2.3, "current along y": 2.3, "current along z": 0.93}}}, "Fermi_surface": {"r²SCAN": {"rho_lambda_1e-16_ohm_m2": {"along a": 13.6, "along c": 19.7, "mean": 15.1}, "mean_speed_1e5_m_s": 3.93, "ballistic_conductance_1e15_S_m2": {"(001)": 0.395, "(100)": 0.521, "(110)": 0.52, "(101)": 0.505, "(111)": 0.505}}, "PBEsol": {"rho_lambda_1e-16_ohm_m2": {"along a": 13.9, "along c": 19.5, "mean": 15.4}, "mean_speed_1e5_m_s": 3.68, "ballistic_conductance_1e15_S_m2": {"(001)": 0.394, "(100)": 0.512, "(110)": 0.506, "(101)": 0.497, "(111)": 0.494}}, "LAK": {"rho_lambda_1e-16_ohm_m2": {"along a": 13.2, "along c": 19.5, "mean": 14.8}, "mean_speed_1e5_m_s": 4.05, "ballistic_conductance_1e15_S_m2": {"(001)": 0.4, "(100)": 0.533, "(110)": 0.535, "(101)": 0.516, "(111)": 0.519}}, "HSE06": {"rho_lambda_1e-16_ohm_m2": {"along a": 13.3, "along c": 20.2, "mean": 15.0}, "mean_speed_1e5_m_s": 4.78, "ballistic_conductance_1e15_S_m2": {"(001)": 0.387, "(100)": 0.526, "(110)": 0.53, "(101)": 0.509, "(111)": 0.514}}, "r²SCAN with spin–orbit coupling": {"rho_lambda_1e-16_ohm_m2": {"along a": 14.9, "along c": 21.3, "mean": 16.5}, "mean_speed_1e5_m_s": 3.36, "ballistic_conductance_1e15_S_m2": {"(001)": 0.36, "(100)": 0.472, "(110)": 0.482, "(101)": 0.456, "(111)": 0.469}}}, "at_0_K": {"Hall_coefficient_1e-10_m3_C": {"r²SCAN": {"equal_mean_free_paths": {"field along a": -1.96, "field along c": 0.464, "mean": -1.15}, "equal_relaxation_times": {"field along a": 0.984, "field along c": 2.91, "mean": 1.62}}}, "largest_change_of_a_component_with_finer_meshes_and_sheets_in_r²SCAN": {"equal_mean_free_paths": {"1e-10_m3_C": 0.017, "percent_of_the_largest_component": 0.8}, "equal_relaxation_times": {"1e-10_m3_C": 0.008, "percent_of_the_largest_component": 0.3}}}, "copper_calculated_likewise": {"Hall_coefficient_at_295_K_1e-10_m3_C": {"with_the_phonons'_scattering": {"r²SCAN": -0.399, "PBEsol": -0.389, "RPBE": -0.477}, "equal_mean_free_paths": {"r²SCAN": -0.357, "PBEsol": -0.358, "LAK": -0.35, "HSE06": -0.375}, "equal_relaxation_times": {"r²SCAN": -0.452, "PBEsol": -0.453, "LAK": -0.444, "HSE06": -0.472}}, "transverse_magnetoresistance_at_100_T_nm_percent": {"r²SCAN": 0.027, "PBEsol": 0.027, "LAK": 0.027, "HSE06": 0.028}}, "structure_in_r²SCAN": {"conventional_cell": {"lengths_A": [5.4994, 5.4994, 7.9172], "angles_deg": [90.0, 90.0, 90.0]}, "primitive_vectors_A": [[5.4994, 0.0, 0.0], [0.0, 5.4994, 0.0], [0.0, 0.0, 7.9172]], "fractional_sites": [["Pt", 0.0, 0.0, 0.2456], ["Pt", 0.5, 0.5, 0.7544], ["Pt", 0.0, 0.0, 0.7544], ["Pt", 0.5, 0.5, 0.2456], ["Pt", 0.189, 0.689, 0.0], ["Pt", 0.811, 0.311, 0.0], ["Pt", 0.311, 0.189, 0.0], ["Pt", 0.689, 0.811, 0.0], ["Pt", 0.2687, 0.7687, 0.5], ["Pt", 0.7313, 0.2313, 0.5], ["Pt", 0.2313, 0.2687, 0.5], ["Pt", 0.7687, 0.7313, 0.5], ["Ga", 0.0, 0.5, 0.2633], ["Ga", 0.5, 0.0, 0.2633], ["Ga", 0.5, 0.0, 0.7367], ["Ga", 0.0, 0.5, 0.7367]]}, "notes_on_the_results": {"doubts": ["In HSE06 the program warned of a possible lower state, with a gap or unpaired spins, though true metals can get that warning too. None was searched for.", "The mean Hall coefficient's sign depends on the scattering: r²SCAN's for equal paths is the opposite of that for equal times, and so may be wrong.", "In r²SCAN its bands' parts of the mean Hall coefficient for equal paths nearly cancel, so unequal scattering could change even its sign."]}, "run_times": ["r²SCAN relaxation of the crystal, with a search for lower electronic states, in our DFT code (16 atoms): 254 s on 32 vCPUs (AMD EPYC).", "r²SCAN Fermi sheets at 295 K, with their orbits in a magnetic field, in our DFT code, in which at least one calculation stopped for want of memory: 246 s on 16 vCPUs (Intel Xeon).", "r²SCAN Fermi sheets at 295 K, with their orbits in a magnetic field, in our DFT code (16 atoms): 48 s on 16 vCPUs (AMD EPYC).", "r²SCAN Fermi sheets at 0 K, with their orbits in a magnetic field, in our DFT code, 2 runs (16 atoms): 67 to 81 s each on 16 vCPUs (AMD EPYC, Intel Xeon).", "PBEsol Fermi sheets at 295 K, with their orbits in a magnetic field, in our DFT code, in which at least one calculation stopped for want of memory: 325 s on 16 vCPUs (Intel Xeon).", "PBEsol Fermi sheets at 295 K, with their orbits in a magnetic field, in our DFT code (16 atoms): 52 s on 16 vCPUs (Intel Xeon).", "LAK Fermi sheets at 295 K, with their orbits in a magnetic field, in our DFT code, in which at least one calculation stopped for want of memory: 284 s on 16 vCPUs (Intel Xeon).", "LAK Fermi sheets at 295 K, with their orbits in a magnetic field, in our DFT code (16 atoms): 79 s on 16 vCPUs (Intel Xeon).", "HSE06 Fermi sheets at 295 K, with their orbits in a magnetic field, in our DFT code, in which at least one calculation stopped for want of memory: 126 s on 16 vCPUs (AMD EPYC 9R45).", "HSE06 Fermi sheets at 295 K, with their orbits in a magnetic field, in our DFT code (16 atoms): 59 s on 16 vCPUs (Intel Xeon).", "r²SCAN with spin–orbit coupling Fermi sheets at 295 K, with their orbits in a magnetic field, in our DFT code (16 atoms): 450 s on 16 vCPUs (Intel Xeon).", "r²SCAN Fermi sheets at 295 K, for the sum over their triangles, in our DFT code (16 atoms): 260 s on 16 vCPUs (AMD EPYC 9755).", "PBEsol Fermi sheets at 295 K, for the sum over their triangles, in our DFT code (16 atoms): 95 s on 16 vCPUs (Intel Xeon).", "LAK Fermi sheets at 295 K, for the sum over their triangles, in our DFT code, 2 runs (16 atoms): 82 to 251 s each on 16 vCPUs (AMD EPYC, Intel Xeon).", "HSE06 Fermi sheets at 295 K, for the sum over their triangles, in our DFT code (16 atoms): 162 s on 16 vCPUs (Intel Xeon)."]}